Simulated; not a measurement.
{"formula": "C20H20MnN2O8", "space_group": "P-1", "property": "effective masses", "method": {"name": "r²SCAN+rVV10 without spin–orbit coupling or phonons, as the bare bands' conductivity masses, averaged over each edge's carriers at 300 K", "program": "The DFT code and BoltzTraP2 26.3.1", "known_error": "We have no test on magnets or on bands as narrow as its electrons' and holes', whose masses depend strongly on the functional, and whose real carriers often hop as small polarons."}, "notes": ["A carrier's mass is the harmonic mean over directions.", "The distance to the next band is the least at one k-point, among the states within 0.1 eV of the edge.", "A density-of-states mass is that of one band with both spins which would hold as many carriers.", "The moments are held in their order, which a real crystal may have lost at 300 K. Another order, even of nearly the same energy, can halve or double a heavy mass.", "Values are capped at 50 mₑ. A heavier mass is only rough, and the interpolation's noise can make it far too light.", "Coordinates of k are in the reciprocal axes of the conventional cell.", "The remaining notes are on the crystal's structure and ground state.", "Without a U, the gap in r²SCAN+rVV10 of a compound with moments on an open d shell can be several times too narrow.", "r²SCAN+rVV10 can choose the wrong magnetic order, or give one to a crystal that really has none."], "caution": "Some of these results are doubtful; see the notes after them.", "values": {"electron_mass_mₑ": 3.3, "electron_masses_by_direction_mₑ": {"at 15° from a": 1.7, "along [111]": 3.1, "at 17° from [01−1]": "over 50"}, "electron_mass_within_layers_mₑ": 3.4, "electron_density_of_states_mass_mₑ": 3.6, "effective_density_of_conduction_states_at_300_K_per_cm3": 1.7e+20, "conduction_bottom_at": "zone-boundary point k = (0.5, −0.5, 0)", "distance_to_the_next_conduction_band_of_its_spin_eV": 1.2, "distance_to_the_conduction_bottom_of_the_other_spin_eV": 0.05, "hole_mass_mₑ": 41, "hole_masses_by_direction_mₑ": {"at 4° from [011]": 16, "at 24° from [1−11]": "over 50", "at 17° from [110]": "over 50"}, "hole_mass_within_layers_mₑ": 28, "hole_density_of_states_mass_mₑ": 12, "effective_density_of_valence_states_at_300_K_per_cm3": 9.9e+20, "valence_top_at": "zone-boundary point k = (0.5, −0.5, 0)", "distance_to_the_next_valence_band_of_its_spin_eV": 0.18, "distance_to_the_valence_top_of_the_other_spin_eV": 1.05}, "structure": {"cell": {"a": 5.614, "b": 8.001, "c": 10.763, "alpha": 105.32, "beta": 96.96, "gamma": 98.8}, "sites": [["N", "2i", 0.0079, 0.2003, 0.1924], ["H", "2i", 0.1299, 0.7722, 0.3898], ["H", "2i", 0.1298, 0.9862, 0.6017], ["H", "2i", 0.2391, 0.5599, 0.2543], ["H", "2i", 0.265, 0.2445, 0.9419], ["H", "2i", 0.3107, 0.727, 0.8738], ["H", "2i", 0.3255, 0.5141, 0.6672], ["H", "2i", 0.3266, 0.1478, 0.2776], ["H", "2i", 0.3378, 0.3519, 0.4937], ["H", "2i", 0.3884, 0.5445, 0.117], ["H", "2i", 0.47, 0.1273, 0.9318], ["Mn", "1a", 0, 0, 0], ["C", "2i", 0.0026, 0.4382, 0.4359], ["C", "2i", 0.1302, 0.7159, 0.13], ["C", "2i", 0.1697, 0.706, 0.79], ["C", "2i", 0.1784, 0.5872, 0.6718], ["C", "2i", 0.1851, 0.2255, 0.2945], ["C", "2i", 0.1895, 0.3413, 0.4161], ["C", "2i", 0.2937, 0.8699, 0.4373], ["C", "2i", 0.292, 0.9909, 0.5565], ["C", "2i", 0.3229, 0.6354, 0.1945], ["C", "2i", 0.4957, 0.122, 0.6195], ["O", "2i", 0.0859, 0.3633, 0.8921], ["O", "2i", 0.209, 0.8574, 0.102], ["O", "2i", 0.3394, 0.1595, 0.9804], ["O", "2i", 0.4675, 0.2385, 0.7325]], "relaxed_in": "r²SCAN+rVV10", "starting_structure": "a measured one from the Crystallography Open Database"}, "ground_state": {"method": "r²SCAN+rVV10", "program": "dft", "energy_above_hull_meV_per_atom": 194, "magnetic_order": "ferromagnetic", "kind_of_order_is_decided_in_this_method": false}, "notes_on_the_results": {"notes": ["Electrons, whose edge lies at the zone-boundary point k = (0.5, −0.5, 0): 1.71 mₑ at 15° from a, 3.09 along [111] and 320 at 17° from [01−1], with a harmonic mean of 3.28. Within the layers the mass runs from 2.47 mₑ at 18° from [1−1−1] to 5.21 at 16° from [101], with a harmonic mean of 3.35. Their density-of-states mass, that of one band with both spins which would hold as many carriers as all their valleys do, is 3.56 mₑ. At the edge's own wavevector, the next band of its spin lies 1.44 eV higher. Among the states within 0.1 eV of the edge, that vertical distance falls to about 1.20 eV. The other spin's edge lies about 0.05 eV higher.", "Holes, whose edge lies at the zone-boundary point k = (0.5, −0.5, 0): 16.2 mₑ at 4° from [011], 97 at 24° from [1−11] and 620 at 17° from [110], with a harmonic mean of 40.7. Within the layers the mass runs from 16.2 mₑ at 4° from [011] to 99 at 17° from [1−11], with a harmonic mean of 27.8, or 24.5 with the heavier counted as 50. Their density-of-states mass, that of one band with both spins which would hold as many carriers as all their valleys do, is 11.6 mₑ. At the edge's own wavevector, the next band of its spin lies 0.40 eV lower. Among the states within 0.1 eV of the edge, that vertical distance falls to about 0.18 eV. The other spin's edge lies about 1.05 eV lower.", "The gap of these bands, 0.73 eV, is well under HSE06's, 2.31, so their edges may be other states than the real ones, or have other shapes.", "The remaining notes are on the crystal's structure and ground state.", "Its volume ends 6% smaller than in the measured structure from which it began. The calculation leaves out thermal and zero-point expansion.", "The magnetic order is undecided, since the lowest states are too close to rank with confidence.", "The gap depends on the order: in r²SCAN+rVV10 and on the same k-points, another state, with opposed spins and no net moment, has a gap that is 0.07 eV wider."]}, "run_times": {"this_property": ["r²SCAN+rVV10 single point with band energies, 4 runs (51 atoms, 96 k-points, spin-polarised): from 52 s (bands at 71 k-points) to 1.9 min (bands at 320 k-points) on 16 vCPUs (AMD EPYC), summing to 5.6 min.", "BoltzTraP2, band interpolation and Boltzmann transport (51 atoms, 4 bands, 327 irreducible k-points): 3 s on 4 vCPUs (Intel Xeon).", "Together these used 90 vCPU-minutes."]}}